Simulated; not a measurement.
{"formula": "Ni12PtSb3", "space_group": "P4/mmm", "property": "orbital make-up of the electronic states", "method": {"name": "r²SCAN, with Löwdin's projections of the states", "program": "our DFT code", "known_error": "In our tests on 61 crystals, our DFT code and VASP agreed within 0.05 eV on a centre and 1 point on a share nine times in ten, but another choice of orbitals often changes a share by 10 to 60% of itself, and typically moves a centre by 0.1 eV, or by 0.3 for an early metal's d and 0.7 for a metal's p."}, "notes": ["Our DFT code projects the states on free atoms' orbitals, made orthogonal by Löwdin's method, and our own script averages over energy, so counts and shares are approximate.", "A shell's centre is the mean energy of the middle 80% of its filled states, over all its element's atoms, and its marks are the means around their 10% and 90% points. Its count includes its share of the bonds, so a formally empty shell has one too.", "Energies are from the Fermi level, and states are counted down to −12 eV, or −17 for Sb 5s and Sb 5p. A shell may have gaps between its marks, so its centre is a mean and needn't be a level. Weight in a distant band can pull a mark far out, and the centre too.", "Densities of states are of both spins, and are converged to about 5%, except beside narrow peaks and in dips. Those at the Fermi level are averaged over about 0.1 eV, so beside a steep edge they take in its tail.", "The rest of the states lies in shells that aren't named, such as most elements' outer s, or in no orbital, as between the atoms. Most metals' empty p shells aren't projected on, so their neighbours' counts and shares take in part of that weight.", "These states are calculated without spin–orbit coupling, which would split Pt 5d and Sb 5p.", "The remaining notes are on the crystal's structure and ground state.", "r²SCAN can give a metal moments that are too large, or that the real one lacks, and can choose the wrong order."], "caution": "The crystal's structure or ground state is in some doubt; see the notes after the results.", "structure": {"cell": {"a": 3.674, "c": 14.695}, "sites": [["Ni", "1a", 0, 0, 0], ["Ni", "1b", 0, 0, 0.5], ["Ni", "2g", 0, 0, 0.2519], ["Ni", "4i", 0, 0.5, 0.1214], ["Ni", "4i", 0, 0.5, 0.3745], ["Pt", "1c", 0.5, 0.5, 0], ["Sb", "1d", 0.5, 0.5, 0.5], ["Sb", "2h", 0.5, 0.5, 0.2448]], "relaxed_in": "r²SCAN", "starting_structure": "a calculated one from the Alexandria database"}, "values": {"filled_shells": {"Ni 3d": {"electrons_per_atom": 8.9, "centre_eV": -1.97, "lower_mark_eV": -3.9, "upper_mark_eV": -0.6}, "Pt 5d": {"electrons_per_atom": 9.1, "centre_eV": -3.77, "lower_mark_eV": -5.5, "upper_mark_eV": -0.7}, "Sb 5s": {"electrons_per_atom": 1.6, "centre_eV": -11.04, "lower_mark_eV": -12.7, "upper_mark_eV": -4.7}, "Sb 5p": {"electrons_per_atom": 3.6, "centre_eV": -5.41, "lower_mark_eV": -7.6, "upper_mark_eV": -2.5}}, "states_at_the_fermi_level_per_eV_per_atom": 0.86, "mean_states_per_eV_per_atom_in_ranges_from_the_fermi_level": {"−1.5 to 0 eV": 1.91, "−0.3 to 0 eV": 0.98, "0 to 0.3 eV": 0.78, "0 to 1.5 eV": 0.5}, "shares_at_the_fermi_level_percent": {"Ni 3d": 83, "Pt 5d": 8, "Sb 5p": 5, "Sb 5s": 1, "the rest": 4}, "states_at_the_fermi_level_per_eV_per_atom_of_its_element": {"Ni 3d": 0.95, "Pt 5d": 1.09, "Sb 5s": 0.023, "Sb 5p": 0.22}}, "ground_state": {"method": "r²SCAN", "program": "our DFT code", "energy_above_hull_meV_per_atom": 55, "magnetic_order": "ferromagnetic", "kind_of_order_is_decided_in_this_method": false}, "notes_on_the_results": {"notes": ["Within 1.5 eV of the Fermi level the density of states, per eV and atom and averaged over about 0.1 eV, is highest (3.47) at −1.45 eV. It stays above half of that from −1.78 to −0.88 eV, which reaches beyond those 1.5 eV. Within 1.5 eV of the Fermi level it is lowest (0.28) at the upper end of that range.", "The remaining notes are on the crystal's structure and ground state.", "The magnetic order is undecided, since the lowest states are too close to rank with confidence."]}, "run_times": {"this_property": ["Our DFT code, r²SCAN single point with density of states (16 atoms, 300 k-points, 1,620-point k-mesh for the density of states, spin-polarised): 52 s on 16 vCPUs (AMD EPYC)."]}}